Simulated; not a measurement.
{"formula": "LiPbPO4", "space_group": "Pna2_1", "property": "spin–orbit splittings at the band edges", "method": {"name": "r²SCAN with spin–orbit coupling", "program": "dft", "known_error": "In our tests on 11 semiconductors with no atom heavier than tellurium, r²SCAN's split-off energies were typically 5% under the measured ones (in Carrier and Wei, arXiv:cond-mat/0403409), while its gaps are usually too narrow, and its spin splittings have had only one test against measurement (Sakano et al., arXiv:1205.3005)."}, "notes": ["The bands, and so the gap, were made self-consistent with spin–orbit coupling, with no atom moved.", "Coordinates of k are in the reciprocal axes of the conventional cell.", "The remaining notes are on the crystal's structure and ground state.", "The gap in r²SCAN is typically 20 to 30% too narrow, by our tests.", "With spin–orbit coupling a gap in r²SCAN is usually too narrow, so it needn't be nearer the real one than the gap without."], "caution": "The crystal's structure or ground state is in some doubt; see the notes after the results.", "structure": {"cell": {"a": 8.004, "b": 18.625, "c": 4.949}, "sites": [["Li", "4a", 0.01, 0.0567, 0.0025], ["Li", "4a", 0.1773, 0.6518, 0.5], ["Pb", "4a", 0.0306, 0.2281, 0.5367], ["Pb", "4a", 0.1752, 0.4463, 0.5552], ["P", "4a", 0.2111, 0.3205, 0.996], ["P", "4a", 0.2332, 0.0712, 0.4996], ["O", "4a", 0.053, 0.3529, 0.8617], ["O", "4a", 0.0845, 0.0328, 0.367], ["O", "4a", 0.1066, 0.5269, 0.9269], ["O", "4a", 0.1365, 0.8656, 0.4184], ["O", "4a", 0.1909, 0.3174, 0.3057], ["O", "4a", 0.2147, 0.0745, 0.8078], ["O", "4a", 0.2302, 0.243, 0.8833], ["O", "4a", 0.248, 0.6478, 0.8824]], "relaxed_in": "r²SCAN", "starting_structure": "a measured one from the Crystallography Open Database"}, "values": {"r²SCAN_gap_without_the_coupling_eV": 3.98, "r²SCAN_gap_with_the_coupling_eV": 3.64, "valence_top_at": "zone-boundary point k = (0.5, 0, 0)", "conduction_bottom_at": "zone-boundary point k = (0, 0.5, 0.5)", "valence_spin_splitting_meV": 0, "valence_spin_splitting_coefficient_α_eV_Å": 0.07, "conduction_spin_splitting_meV": 0, "conduction_spin_splitting_coefficient_α_eV_Å": 0.11}, "ground_state": {"method": "r²SCAN", "program": "dft", "energy_above_hull_meV_per_atom": 0, "magnetic_order": "none"}, "notes_on_the_results": {"notes": ["Without the coupling, neither edge is a threefold level that lies clear of the other bands, so no split-off energy is given.", "Spins at the valence edge: the band's two branches lie within 1 meV of each other. Near the zone-boundary point k = (0.5, 0, 0) they part by 2αk, with a linear coefficient α of 0.07 eV Å along [1 0 0], under 0.05 along [0 0 1], and next to nothing at right angles to both. The spins keep mostly to one axis, along [0 1 0]. Their component along it makes up 100% of their squared length, with each direction of k weighted by its splitting squared. But the spin–orbit field that splits the branches keeps less to one axis than the spins do, since they follow it more fully along some axes than along others. The field's share, which is the largest α² over the sum of α² along α's three principal axes, is 85%, and counts as the overall share. Rashba's pattern makes up 50% of the spins' squared length, with the same weights.", "Spins at the conduction edge: the band's two branches lie within 1 meV of each other. Near the zone-boundary point k = (0, 0.5, 0.5) they part by 2αk, with a linear coefficient α of 0.11 eV Å along [0 0 1] and next to nothing across it. The two branches carry next to no spin.", "The remaining notes are on the crystal's structure and ground state.", "The ground state's band edges weren't searched for again with spin–orbit coupling, so its gap with that may be too wide."]}, "run_times": {"this_property": ["r²SCAN+SOC single point with band energies (56 atoms, 18 k-points, with a search for the band edges over many further k-points): 9.2 min on 16 vCPUs (AMD EPYC)."]}}